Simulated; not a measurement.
{"formula": "Ba2GeS4", "space_group": "P2_1/m", "property": "refractive index and optical absorption", "method": {"name": "r²SCAN+rVV10 by independent particles, moved to HSE06's gap, without excitons, local fields, phonons or spin–orbit coupling", "program": "dft", "known_error": "In our tests on 54 crystals with direct gaps over 1.2 eV, it missed the refractive index measured below the gap by 3% on average, while Abbe numbers were about a quarter too high, and absorption near the edge was often only half the measured."}, "notes": ["The onsets share the error of HSE06's gap. In our tests on 150 semiconductors to which it gave 1 to 4 eV, HSE06 missed the measured gap by 0.3 eV on average, and was up to about 1 eV too narrow in ionic ones.", "The remaining notes are on the crystal's structure and ground state.", "The gap in r²SCAN+rVV10 is typically 20 to 30% too narrow, by our tests."], "values": {"refractive_index_at_long_wavelengths": 2.2, "electronic_permittivity": 4.86, "refractive_index_at_589_nm": 2.29, "refractive_index_at_589_nm_by_polarisation": {"nearly perpendicular to the bc plane": 2.27, "along b": 2.28, "at 10° from c": 2.32}, "birefringence_at_long_wavelengths": 0.048, "birefringence_at_589_nm": 0.054, "abbe_number": 19, "onset_of_direct_absorption_at_1_per_μm_eV": 3.52, "onset_above_band_gap_eV": 0.03, "onset_of_direct_absorption_at_10_per_μm_eV": 4.29, "direct_absorption_at_589_nm_per_μm": 0, "efficiency_of_an_ideal_solar_cell_0.5_μm_thick_by_direct_absorption_percent": 1.1}, "structure": {"cell": {"a": 6.7, "b": 6.789, "c": 8.904, "beta": 109.34}, "sites": [["Ba", "2e", 0.208, 0.25, 0.0417], ["Ba", "2e", 0.2944, 0.25, 0.5795], ["Ge", "2e", 0.7954, 0.25, 0.2143], ["S", "2e", 0.5838, 0.25, 0.3594], ["S", "2e", 0.6386, 0.25, 0.951], ["S", "4f", -0.008, 0.0061, 0.7241]], "relaxed_in": "r²SCAN+rVV10", "starting_structure": "a calculated one from the Open Quantum Materials Database"}, "ground_state": {"method": "r²SCAN+rVV10", "program": "dft", "energy_above_hull_meV_per_atom": 0, "magnetic_order": "none"}, "notes_on_the_results": {"notes": ["Every transition is moved up by 0.68 eV, which makes the least direct gap 3.49 eV, as in HSE06. That is also its band gap.", "The transition across r²SCAN+rVV10's least direct gap, at Γ, is allowed: its Kane energy 2|p|²/m is 1.37 eV, as a mean over polarisations.", "Some polarisation reaches 1 per μm at 3.49 eV, and at 4.00 eV all of them do, a spread of 0.51 eV. The first polarisation lies along b and the last at 22° from c, 90° apart.", "Up to 10 eV, the mean ε₂, smoothed, has a peak of 10 at 7.5 eV."]}, "run_times": {"this_property": ["HSE06 single point with band energies (14 atoms, 24 k-points, bands at 6 k-points): 23 s on 16 vCPUs (AMD EPYC).", "r²SCAN+rVV10 single point with independent-particle optics, 2 runs (14 atoms, 48 k-points): 46 s (1 k-point for the optics, 50 empty bands) and 14 min (89 empty bands) on 4 vCPUs (AMD EPYC).", "Together these used 63 vCPU-minutes."]}}